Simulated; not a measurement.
{"material": "amorphous SiO₂/largely crystalline HfO₂ with an oxide layer of 50% Ba and 50% Ta", "family": "dipole layers between amorphous silica and largely crystalline hafnia", "design": {"dopant": "Ta", "codopant": "Ba", "share": 50}, "added_cations_1e14_per_cm2": {"Ba": 3.63, "Ta": 3.63}, "method": "Learned potentials made this structure. NEP89 quenched the two films, and PET-MAD relaxed them, and then, with every mass set to 25 u, melted the middle of the stack at 5000 K, held it at 3200 K for 4.5 ps, cooled it to 1400 K in 9 ps and then to 100 K, and relaxed it. r²SCAN at 500 eV (PAW, Γ point, dipole correction) then relaxed it for up to 12 steps, towards 0.12 eV/Å. Atoms tagged 0 stayed where the potentials put them, and those tagged 2 moved as one body. The undoped stacks' and crystalline oxides' values were calculated beforehand in the DFT code, with the same PAW files. A threshold shift is the vacuum step of a blank, which is the same stack with a layer of HfO₂, less this stack's.", "check_against_measurements": "This method missed its check: for six elements, differences between mean shifts were 0.32 V off, where 0.25 was allowed and predicting no change gives 0.44. That supports a large change's direction, and not its size. The other quantities are unchecked. No measured shift was compared for Ba.", "limits": "There is no silicon channel, gate metal or fixed charge, and the layer was put at the interface by hand. The potentials have no explicit long-range electrostatics. PET-MAD's energies favour large dipoles more than r²SCAN's do, so it probably exaggerates differences between layers. The slab's free faces can set its gap. The melt's height is fixed by an assumed volume for each oxide, which the added thickness mostly repeats.", "note": "This is one small glass. Its step scatters from glass to glass by 0.6 to 1.2 V, depending on the layer, so only the mean of many is a prediction. A state's shares are as the DFT code divides it among the atoms, and another division would give other shares.", "zero_of_the_shifts": "The blank only adds HfO₂ to HfO₂, which should shift nothing, yet its vacuum step lies 0.26 ± 0.05 V from that of the stack with no layer, for an unknown cause. So the zero of these shifts is unsure by about that much, and those from the blank were mostly more negative than the measured ones.", "threshold_shift_of_all_cells_V": {"mean": -0.731, "standard_error": 0.082, "cells": 128, "mean_from_the_stack_with_no_layer": -0.466}, "r2SCAN": {"vacuum_step_hafnia_less_silica_eV": -0.015, "slab_gap_eV": 4.108, "highest_filled_state_shares": {"O": 0.93, "Si": 0.07, "Hf": 0.0, "Ta": 0.0, "Ba": 0.0}, "lowest_empty_state_shares": {"O": 0.7, "Si": 0.26, "Hf": 0.0, "Ta": 0.0, "Ba": 0.03}, "threshold_shift_V": -1.38, "largest_force_left_eV_per_angstrom": 0.599, "dopants": {"Ba": {"effective_coordination_number": 5.58, "oxygen_bond_angstrom": 2.74, "share_of_its_oxygens_on_Si": 0.39, "share_of_its_oxygens_on_Hf": 0.61}, "Ta": {"effective_coordination_number": 4.89, "oxygen_bond_angstrom": 1.936, "share_of_its_oxygens_on_Si": 0.1, "share_of_its_oxygens_on_Hf": 0.8}}, "Si_O_Si_bridges": 45, "oxygens_on_one_Si": 6, "O_O_bonds": 0}, "structure_from_the_learned_potentials": {"cell_angstrom": [10.5, 10.5, 30.0], "elements": "O O Si O Si O O O O O Si Si O O O O O O O Si O O Si O O O O O Si O O O O Si O Si O Si O O Si O O O Si O O O Si O Si Si Si Si Si O O O O O O O O O Si Si Si Si O Si O Si O O O Hf O O O O O O O Hf Hf O O O O O Hf Hf O O O O O O Hf Hf O O Hf O Hf O O Hf Hf O Hf Hf O O Hf O Hf O O Hf O O O O O O Hf O Hf O O Hf O O O Hf O Hf Hf O O Hf Hf O O Ta Ta Ba O Ba O O O O O O O O Ba O Ta O O Ta Ba O", "tags": "1110110010000111110001001100101010111010100110110100000000110000011111112122121211122221112122111121111112211221122212222121222211221112112221121111111111111111111111", "positions_angstrom": [[2.128, 3.791, 12.319], [10.251, 4.634, 9.652], [2.311, 0.33, 9.612], [2.556, 7.418, 8.821], [3.097, 4.246, 11.098], [3.908, 2.721, 20.646], [2.048, 0.667, 7.994], [3.734, 3.728, 6.06], [1.251, 9.581, 9.978], [0.396, 8.59, 7.776], [4.088, 7.032, 8.47], [5.14, 9.681, 6.941], [4.251, 5.845, 7.383], [4.282, 3.109, 10.992], [4.746, 0.451, 11.922], [8.007, 3.967, 12.392], [0.234, 7.251, 10.029], [0.322, 5.671, 12.083], [7.866, 5.01, 7.671], [4.957, 4.532, 6.745], [5.914, 10.472, 8.143], [8.217, 0.046, 9.462], [1.022, 4.642, 8.634], [4.654, 8.32, 7.681], [6.538, 1.74, 10.669], [6.283, 9.179, 10.372], [7.579, 8.41, 7.972], [7.849, 2.363, 8.411], [8.98, 2.603, 12.452], [9.134, 9.117, 5.899], [6.636, 3.697, 15.438], [1.551, 3.405, 7.722], [7.031, 4.344, 10.022], [1.189, 8.236, 9.124], [1.538, 3.362, 16.27], [10.127, 5.888, 10.668], [4.502, 8.218, 11.835], [7.139, 3.821, 8.491], [3.691, 5.652, 11.691], [9.204, 5.132, 5.528], [0.864, 4.521, 13.096], [6.347, 9.361, 5.866], [3.873, 10.435, 6.268], [2.294, 4.703, 9.731], [4.792, 9.604, 10.977], [7.524, 7.031, 5.785], [6.235, 6.04, 11.979], [2.118, 1.424, 10.705], [2.306, 0.413, 6.41], [3.739, 9.95, 9.798], [7.704, 5.474, 6.123], [7.001, 9.549, 8.966], [0.225, 5.644, 5.916], [2.143, 3.384, 6.18], [7.676, 8.526, 6.346], [5.615, 3.677, 7.962], [6.231, 4.824, 5.716], [2.024, 1.841, 5.677], [5.013, 6.715, 9.738], [9.122, 2.168, 10.831], [0.423, 7.21, 5.46], [0.58, 5.734, 7.51], [1.295, 9.807, 5.744], [1.266, 4.502, 5.351], [0.193, 8.676, 6.185], [4.864, 6.682, 11.354], [7.434, 5.095, 11.384], [7.951, 1.626, 9.869], [8.574, 6.216, 10.991], [5.398, 2.954, 14.755], [5.634, 2.563, 13.146], [5.301, 2.016, 11.683], [9.086, 6.916, 22.814], [3.829, 10.498, 20.997], [7.336, 9.669, 24.588], [5.589, 8.38, 24.208], [2.629, 4.925, 20.222], [2.091, 4.396, 22.624], [5.596, 3.072, 18.242], [3.84, 1.986, 24.647], [7.532, 5.702, 21.003], [5.234, 5.358, 19.89], [9.671, 9.101, 16.033], [9.092, 3.137, 24.212], [0.338, 0.552, 23.114], [5.594, 4.388, 22.627], [0.342, 1.986, 24.641], [5.263, 7.611, 18.118], [8.949, 9.982, 19.27], [9.313, 3.783, 16.804], [9.087, 8.381, 24.206], [3.362, 8.14, 17.621], [3.834, 9.67, 24.582], [7.338, 7.228, 24.635], [9.555, 1.111, 15.661], [0.402, 9.988, 13.333], [0.181, 4.858, 18.723], [8.274, 3.181, 19.407], [7.338, 5.797, 23.108], [9.238, 1.479, 20.205], [6.869, 8.428, 20.387], [7.361, 1.416, 17.255], [1.52, 6.478, 19.629], [1.877, 2.694, 18.939], [9.044, 8.459, 20.505], [3.835, 7.23, 24.634], [3.838, 4.426, 24.58], [2.086, 9.664, 20.233], [8.904, 0.091, 17.256], [0.334, 9.671, 24.579], [3.836, 5.799, 23.108], [7.39, 3.516, 17.345], [1.644, 6.931, 17.669], [7.342, 1.984, 24.649], [3.839, 0.552, 23.12], [0.34, 4.427, 24.575], [6.605, 6.629, 19.253], [5.592, 9.639, 22.63], [2.089, 6.919, 22.81], [5.592, 3.134, 24.215], [2.091, 1.666, 22.826], [7.212, 5.569, 17.629], [5.588, 6.912, 22.818], [8.832, 6.976, 19.239], [2.086, 9.642, 22.624], [9.09, 4.391, 22.625], [2.091, 3.138, 24.21], [5.591, 1.663, 22.833], [2.847, 5.02, 15.836], [3.588, 6.862, 15.858], [9.089, 1.667, 22.828], [7.34, 0.549, 23.121], [0.234, 5.808, 21.089], [0.479, 0.511, 20.951], [10.385, 3.042, 20.862], [2.087, 8.382, 24.203], [0.538, 8.274, 20.35], [5.767, 10.102, 20.487], [0.337, 5.801, 23.102], [7.343, 4.425, 24.583], [9.082, 9.642, 22.628], [9.177, 4.736, 20.384], [1.972, 3.105, 20.867], [0.339, 7.231, 24.63], [8.168, 9.021, 13.646], [4.285, 3.949, 19.199], [5.688, 0.232, 16.832], [9.772, 6.49, 16.722], [10.357, 3.219, 13.093], [6.036, 7.316, 15.563], [1.228, 5.222, 14.46], [4.405, 9.464, 16.288], [3.476, 4.694, 17.653], [7.364, 0.72, 20.991], [5.082, 1.531, 15.49], [8.609, 1.223, 13.147], [4.078, 3.907, 14.743], [2.362, 9.792, 18.32], [2.206, 1.271, 13.333], [10.065, 1.515, 18.301], [0.438, 3.195, 17.712], [3.042, 7.821, 19.801], [5.326, 0.135, 18.647], [9.411, 10.171, 14.421], [9.289, 9.114, 11.448], [7.13, 9.551, 16.549]]}, "structure_after_r2SCAN": {"cell_angstrom": [10.5, 10.5, 30.0], "elements": "O O Si O Si O O O O O Si Si O O O O O O O Si O O Si O O O O O Si O O O O Si O Si O Si O O Si O O O Si O O O Si O Si Si Si Si Si O O O O O O O O O Si Si Si Si O Si O Si O O O Hf O O O O O O O Hf Hf O O O O O Hf Hf O O O O O O Hf Hf O O Hf O Hf O O Hf Hf O Hf Hf O O Hf O Hf O O Hf O O O O O O Hf O Hf O O Hf O O O Hf O Hf Hf O O Hf Hf O O Ta Ta Ba O Ba O O O O O O O O Ba O Ta O O Ta Ba O", "tags": "1110110010000111110001001100101010111010100110110100000000110000011111112122121211122221112122111121111112211221122212222121222211221112112221121111111111111111111111", "positions_angstrom": [[2.064, 3.772, 12.349], [10.199, 4.61, 9.594], [2.281, 0.381, 9.624], [2.556, 7.418, 8.821], [3.022, 4.19, 11.109], [3.702, 2.513, 20.436], [2.048, 0.667, 7.994], [3.734, 3.728, 6.06], [1.25, 9.577, 9.982], [0.396, 8.59, 7.776], [4.088, 7.032, 8.47], [5.14, 9.681, 6.941], [4.251, 5.845, 7.383], [4.22, 3.107, 10.899], [4.765, 0.44, 11.934], [7.965, 4.066, 12.413], [0.226, 7.221, 9.98], [0.251, 5.649, 12.022], [7.866, 5.01, 7.671], [4.957, 4.532, 6.745], [5.914, 10.472, 8.143], [8.196, 0.058, 9.48], [1.022, 4.642, 8.634], [4.654, 8.32, 7.681], [6.458, 1.76, 10.63], [6.243, 9.163, 10.344], [7.579, 8.41, 7.972], [7.849, 2.363, 8.411], [8.879, 2.686, 12.531], [9.134, 9.117, 5.899], [6.426, 3.75, 15.387], [1.551, 3.405, 7.722], [7.018, 4.348, 10.016], [1.189, 8.236, 9.124], [1.373, 3.376, 16.097], [10.078, 5.869, 10.601], [4.45, 8.206, 11.807], [7.139, 3.821, 8.491], [3.641, 5.619, 11.677], [9.204, 5.132, 5.528], [0.808, 4.531, 13.062], [6.347, 9.361, 5.866], [3.873, 10.435, 6.268], [2.24, 4.73, 9.749], [4.758, 9.614, 10.98], [7.524, 7.031, 5.785], [6.194, 6.072, 11.964], [2.031, 1.58, 10.556], [2.306, 0.413, 6.41], [3.71, 9.988, 9.809], [7.704, 5.474, 6.123], [7.001, 9.549, 8.966], [0.225, 5.644, 5.916], [2.143, 3.384, 6.18], [7.676, 8.526, 6.346], [5.615, 3.677, 7.962], [6.231, 4.824, 5.716], [2.024, 1.841, 5.677], [4.997, 6.689, 9.733], [9.014, 2.141, 10.947], [0.423, 7.21, 5.46], [0.58, 5.734, 7.51], [1.295, 9.807, 5.744], [1.266, 4.502, 5.351], [0.193, 8.676, 6.185], [4.798, 6.665, 11.343], [7.386, 5.143, 11.361], [7.892, 1.633, 9.898], [8.531, 6.243, 10.915], [5.186, 3.082, 14.622], [5.545, 2.705, 13.05], [5.198, 2.019, 11.645], [8.95, 6.764, 22.67], [3.699, 10.323, 20.851], [7.201, 9.517, 24.444], [5.453, 8.228, 24.064], [2.707, 4.89, 20.056], [1.955, 4.244, 22.481], [5.247, 2.499, 17.741], [3.704, 1.834, 24.503], [7.354, 5.542, 20.873], [5.415, 4.777, 19.314], [9.343, 9.034, 15.876], [8.957, 2.986, 24.068], [0.202, 0.4, 22.97], [5.458, 4.236, 22.484], [0.206, 1.834, 24.497], [5.198, 7.627, 18.119], [8.823, 9.871, 19.064], [9.119, 3.731, 16.685], [8.951, 8.229, 24.063], [3.336, 8.186, 17.528], [3.698, 9.518, 24.438], [7.202, 7.077, 24.491], [9.942, 1.0, 15.674], [0.194, 10.045, 13.296], [0.08, 4.797, 18.541], [8.086, 3.139, 19.299], [7.202, 5.645, 22.964], [9.08, 1.383, 20.102], [6.828, 8.238, 20.312], [7.424, 1.543, 17.044], [1.459, 6.365, 19.46], [1.878, 2.794, 18.687], [8.936, 8.41, 20.4], [3.7, 7.079, 24.49], [3.702, 4.274, 24.436], [1.93, 9.547, 20.133], [8.822, 0.082, 17.136], [0.198, 9.52, 24.435], [3.701, 5.647, 22.964], [7.207, 3.578, 17.258], [1.674, 6.754, 17.456], [7.206, 1.832, 24.505], [3.703, 0.4, 22.976], [0.204, 4.275, 24.432], [6.538, 6.479, 19.113], [5.456, 9.487, 22.486], [1.953, 6.767, 22.666], [5.457, 2.982, 24.071], [1.955, 1.514, 22.682], [7.203, 5.659, 17.396], [5.452, 6.761, 22.674], [8.75, 6.797, 19.226], [1.95, 9.49, 22.48], [8.955, 4.239, 22.481], [1.955, 2.986, 24.066], [5.456, 1.511, 22.689], [2.732, 5.272, 15.752], [3.618, 7.031, 15.735], [8.953, 1.515, 22.684], [7.204, 0.398, 22.977], [0.232, 5.569, 20.937], [0.261, 0.31, 20.816], [10.288, 2.907, 20.667], [1.951, 8.231, 24.06], [0.422, 8.089, 20.197], [5.642, 9.868, 20.383], [0.202, 5.649, 22.959], [7.207, 4.273, 24.439], [8.946, 9.49, 22.484], [9.048, 4.664, 20.269], [1.843, 3.142, 20.695], [0.203, 7.079, 24.486], [8.027, 9.058, 13.46], [4.097, 3.566, 18.854], [5.542, 0.599, 16.833], [9.671, 6.448, 16.557], [10.271, 3.264, 13.162], [6.055, 7.723, 15.377], [1.103, 5.34, 14.402], [4.282, 9.713, 16.366], [3.453, 4.598, 17.411], [7.247, 0.52, 20.858], [4.773, 1.63, 15.267], [8.411, 1.41, 13.368], [3.883, 4.06, 14.628], [2.162, 9.732, 18.211], [1.961, 1.368, 14.504], [9.974, 1.481, 18.254], [0.273, 3.135, 17.548], [2.934, 7.75, 19.65], [5.365, 0.102, 18.625], [9.203, 10.262, 14.3], [9.324, 9.04, 11.371], [6.941, 9.875, 16.319]]}, "run_times": ["melt and quench of 2 cells with the learned potential PET-MAD, 64 runs (166 atoms): 1,967 to 9,373 s each on 4 vCPUs (AMD EPYC, Intel Xeon).", "r²SCAN relaxation, 128 runs (166 atoms): 128 to 1,095 s each on 16 vCPUs (AMD EPYC, Intel Xeon).", "HSE06 single point, 4 runs (166 atoms): 546 to 1,048 s each on 16 vCPUs (AMD EPYC, Intel Xeon)."]}